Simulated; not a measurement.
{"material": "amorphous AlPO₄ on SiGe₃", "family": "amorphous insulators on silicon, germanium and other cubic channels", "design": {"channel": "SiGe3", "host": "Al", "guest": "P", "share": 0.5, "nitrogen": 0}, "what": "one periodic stack of amorphous AlPO₄ and SiGe₃(001), with two interfaces", "formula": "Al23Ge64O108P23Si24", "method": "A stack is periodic, with two abrupt interfaces on SiGe₃(001), and has no native oxide, interlayer, hydrogen or fixed charge. The insulator has just enough extra anions to take the electrons of the faces' cut bonds. The channel is an unstrained, ordered cell of eight atoms, and not a random alloy. The insulator was melted and quenched between the faces by the learned potential PET-MAD, with every mass set to 25 u, under restraints that keep the channel whole, its back bonds free of anions, the anions apart and the film unpolarised. Then r²SCAN relaxed it for up to about eight steps at one k-point, with the channel's inner planes held, and lined up the two sides by the potentials at their atoms. The insulator's edges are medians over 6 cells of the glass alone, which PET-MAD quenched and r²SCAN relaxed. They are from PBE0 with 1/ε∞ of exact exchange, in one snapshot of PET-MAD's zero-point and 300 K vibrations. The channel's edges are HSE06's at r²SCAN's lattice, with the valence edge raised as spin–orbit coupling raises r²SCAN's. The code is our DFT code, but for the channel's lattice and spin–orbit shift and the glass's ε∞, which are VASP's.", "check_against_measurements": {"summary": "This method failed its check, against internal photoemission from one group on 12 channels and photoemission from seven groups on silicon. Between channels, a change in the insulator's conduction edge over the channel's valence edge was 0.68 eV off (root mean square), where 0.5 was allowed and predicting no change gives 0.70. A change of insulator was 0.69 eV off for electrons, against 0.64, and 0.87 for holes, against 0.92. Without silica, both were about twice as far off as predicting no change. Against internal photoemission, the conduction edges of insulators other than silica lay 0.5 eV too low on silicon, on average, and 0.5 eV too high on germanium. Barriers for holes were 0.7 eV too high on average, and Al₂O₃'s and HfO₂'s on silicon 0.9 to 2.3 eV too high. Nine of the alloy channels weren't compared, SiGe among them. The channel's gap, which the barrier for electrons subtracts, is unchecked, as are the density, the permittivity and the bonds.", "properties": {}}, "caveats": ["The potential feels no long-range field, and it sets where the ions near the interface end up, and so the interface's dipole. Melting eight pairs again in r²SCAN moved their mean barriers by up to 0.7 eV, and the standard errors leave that out.", "A stack has a gap if r²SCAN gives it over 0.3 eV at its one k-point. The others are averaged in, and the mean is unsound if they are the majority.", "By our own rule, a cell is partly crystallised if its cations' strongest Bragg peak is over half a perfect crystal's. Glassy ones have 0.15 to 0.4 of it, and some lie between.", "The hybrid's gaps of these glasses can miss those of real films by about 2 eV either way. Silica's is 9.9 eV against a measured 8.9 (Afanas'ev and Stesmans, 2000)."], "this_stack": {"electron_barrier_ev": 3.201, "hole_barrier_ev": 5.049, "r2scan_gap_at_one_k_point_ev": 0.078}, "mean_of_all_stacks": {"electron_barrier_ev": 3.928, "hole_barrier_ev": 4.32, "percent_with_a_gap": 50.0}, "partly_crystallised": false, "strongest_bragg_peak_of_the_cations": 0.23, "mean_atom_of_the_channel_faces": {"bonds_to_insulator_anions": 2.125, "bonds_to_insulator_cations": 0.062, "bonds_along_the_face": 0.0, "share_with_under_four_bonds": 0.0}, "largest_force_left_ev_angstrom": 0.089, "quench_ps": 13.8, "structure_from_learned_potential": {"lattice_angstrom": [[11.229, 0.0, 0.0], [0.0, 11.229, 0.0], [0.0, 0.0, 33.943]], "sites_fractional": [["Ge", 0.9748, 0.9731, 0.4137], ["Ge", 0.2472, 0.2792, 0.4175], ["Ge", 0.9892, 0.4721, 0.4086], ["Ge", 0.2681, 0.7585, 0.4174], ["Ge", 0.4787, 0.974, 0.4147], ["Ge", 0.77, 0.2747, 0.4071], ["Ge", 0.4835, 0.479, 0.4234], ["Ge", 0.7697, 0.7631, 0.4055], ["Ge", 0.3667, 0.1273, 0.3775], ["Ge", 0.3739, 0.6157, 0.3742], ["Ge", 0.8718, 0.1171, 0.3703], ["Ge", 0.8804, 0.6188, 0.3685], ["Si", 0.1257, 0.37, 0.3668], ["Si", 0.1287, 0.8726, 0.3745], ["Si", 0.6189, 0.3851, 0.3716], ["Si", 0.6192, 0.8743, 0.3701], ["Si", 0.2476, 0.0012, 0.3337], ["Si", 0.249, 0.4994, 0.3309], ["Si", 0.744, 0.9969, 0.3307], ["Si", 0.7467, 0.4985, 0.3305], ["Ge", 0.9986, 0.2439, 0.3298], ["Ge", 0.0068, 0.7521, 0.3312], ["Ge", 0.4982, 0.2487, 0.3334], ["Ge", 0.4969, 0.7444, 0.3317], ["Ge", 0.1264, 0.1236, 0.2895], ["Ge", 0.3736, 0.3764, 0.2895], ["Ge", 0.1264, 0.6236, 0.2895], ["Ge", 0.3736, 0.8764, 0.2895], ["Ge", 0.6264, 0.1236, 0.2895], ["Ge", 0.8736, 0.3764, 0.2895], ["Ge", 0.6264, 0.6236, 0.2895], ["Ge", 0.8736, 0.8764, 0.2895], ["Ge", 0.0014, 0.9986, 0.2472], ["Ge", 0.2486, 0.2514, 0.2472], ["Ge", 0.0014, 0.4986, 0.2472], ["Ge", 0.2486, 0.7514, 0.2472], ["Ge", 0.5014, 0.9986, 0.2472], ["Ge", 0.7486, 0.2514, 0.2472], ["Ge", 0.5014, 0.4986, 0.2472], ["Ge", 0.7486, 0.7514, 0.2472], ["Ge", 0.3736, 0.1236, 0.2058], ["Ge", 0.3736, 0.6236, 0.2058], ["Ge", 0.8736, 0.1236, 0.2058], ["Ge", 0.8736, 0.6236, 0.2058], ["Si", 0.1264, 0.3764, 0.2058], ["Si", 0.1264, 0.8764, 0.2058], ["Si", 0.6264, 0.3764, 0.2058], ["Si", 0.6264, 0.8764, 0.2058], ["Si", 0.2486, 0.9986, 0.1654], ["Si", 0.2486, 0.4986, 0.1654], ["Si", 0.7486, 0.9986, 0.1654], ["Si", 0.7486, 0.4986, 0.1654], ["Ge", 0.0014, 0.2514, 0.1654], ["Ge", 0.0014, 0.7514, 0.1654], ["Ge", 0.5014, 0.2514, 0.1654], ["Ge", 0.5014, 0.7514, 0.1654], ["Ge", 0.1264, 0.1236, 0.1241], ["Ge", 0.3736, 0.3764, 0.1241], ["Ge", 0.1264, 0.6236, 0.1241], ["Ge", 0.3736, 0.8764, 0.1241], ["Ge", 0.6264, 0.1236, 0.1241], ["Ge", 0.8736, 0.3764, 0.1241], ["Ge", 0.6264, 0.6236, 0.1241], ["Ge", 0.8736, 0.8764, 0.1241], ["Ge", 0.9958, 0.0081, 0.0811], ["Ge", 0.25, 0.2544, 0.0803], ["Ge", 0.0009, 0.5018, 0.0824], ["Ge", 0.2454, 0.7538, 0.0834], ["Ge", 0.5065, 0.9996, 0.0815], ["Ge", 0.7446, 0.2585, 0.0796], ["Ge", 0.5048, 0.5031, 0.081], ["Ge", 0.7463, 0.7495, 0.0809], ["Ge", 0.3873, 0.1309, 0.041], ["Ge", 0.3726, 0.6318, 0.0433], ["Ge", 0.8621, 0.1271, 0.0371], ["Ge", 0.8685, 0.6165, 0.041], ["Si", 0.1351, 0.3944, 0.0401], ["Si", 0.1322, 0.8881, 0.044], ["Si", 0.6411, 0.4, 0.0365], ["Si", 0.6254, 0.8771, 0.0388], ["Si", 0.2688, 0.9971, 0.0047], ["Si", 0.282, 0.4948, 0.9989], ["Si", 0.7675, 0.9683, 0.9967], ["Si", 0.776, 0.496, 0.9827], ["Ge", 0.9903, 0.2796, 0.0038], ["Ge", 0.9918, 0.7689, 0.0076], ["Ge", 0.4931, 0.2851, 0.9995], ["Ge", 0.4655, 0.7823, 0.0005], ["P", 0.3541, 0.4739, 0.5411], ["O", 0.5316, 0.2803, 0.9463], ["O", 0.2705, 0.565, 0.9584], ["O", 0.487, 0.4924, 0.9301], ["O", 0.9661, 0.5841, 0.5875], ["O", 0.9182, 0.3831, 0.8862], ["P", 0.9904, 0.4897, 0.871], ["O", 0.8955, 0.1537, 0.6699], ["O", 0.2853, 0.2651, 0.7222], ["Al", 0.0554, 0.6668, 0.6184], ["O", 0.6071, 0.0922, 0.6416], ["O", 0.9523, 0.5103, 0.8259], ["O", 0.307, 0.4033, 0.5759], ["O", 0.6929, 0.4349, 0.9471], ["O", 0.3553, 0.4465, 0.8594], ["O", 0.4392, 0.2331, 0.6231], ["Al", 0.2295, 0.119, 0.729], ["P", 0.1493, 0.0707, 0.5698], ["O", 0.9693, 0.7826, 0.6381], ["O", 0.9109, 0.0714, 0.7373], ["P", 0.3236, 0.6829, 0.5933], ["P", 0.0147, 0.0205, 0.8735], ["O", 0.7128, 0.0938, 0.8004], ["O", 0.0617, 0.9993, 0.5918], ["O", 0.8812, 0.8833, 0.9987], ["O", 0.9956, 0.905, 0.8517], ["O", 0.6337, 0.3938, 0.7937], ["O", 0.3588, 0.6573, 0.8823], ["O", 0.5106, 0.9691, 0.5413], ["P", 0.6531, 0.3488, 0.753], ["P", 0.2563, 0.3726, 0.6964], ["O", 0.0616, 0.599, 0.5225], ["O", 0.7499, 0.5859, 0.676], ["Al", 0.0583, 0.1528, 0.4849], ["P", 0.9116, 0.8513, 0.6708], ["O", 0.5063, 0.6322, 0.4533], ["Al", 0.9012, 0.697, 0.9306], ["Al", 0.8941, 0.3121, 0.9308], ["O", 0.7232, 0.8997, 0.8342], ["O", 0.5623, 0.4776, 0.6574], ["O", 0.3457, 0.3978, 0.4309], ["O", 0.743, 0.5526, 0.8411], ["O", 0.4187, 0.0938, 0.7661], ["O", 0.2101, 0.2748, 0.823], ["O", 0.8795, 0.7205, 0.8215], ["O", 0.4785, 0.4304, 0.5323], ["Al", 0.5978, 0.9605, 0.5011], ["O", 0.0256, 0.7301, 0.9598], ["O", 0.0781, 0.106, 0.8413], ["O", 0.3859, 0.7993, 0.589], ["P", 0.3706, 0.5789, 0.8445], ["O", 0.7461, 0.3579, 0.6624], ["O", 0.6944, 0.2938, 0.5162], ["O", 0.6527, 0.5789, 0.507], ["O", 0.7668, 0.2745, 0.7491], ["O", 0.0954, 0.1418, 0.534], ["O", 0.4088, 0.012, 0.6188], ["O", 0.8948, 0.0747, 0.8835], ["O", 0.2731, 0.4812, 0.5058], ["O", 0.0995, 0.1367, 0.7003], ["P", 0.5776, 0.3955, 0.9253], ["O", 0.4302, 0.1062, 0.6847], ["O", 0.6677, 0.7358, 0.7338], ["O", 0.8015, 0.6209, 0.962], ["O", 0.548, 0.2791, 0.7366], ["P", 0.1882, 0.1453, 0.8172], ["Al", 0.8528, 0.8311, 0.8559], ["O", 0.2183, 0.7011, 0.4616], ["O", 0.74, 0.1907, 0.4511], ["Al", 0.2946, 0.2853, 0.6085], ["O", 0.7259, 0.6661, 0.4449], ["P", 0.66, 0.018, 0.8339], ["P", 0.5583, 0.7752, 0.7125], ["O", 0.7229, 0.067, 0.5104], ["O", 0.4838, 0.7203, 0.9548], ["O", 0.0605, 0.396, 0.5574], ["P", 0.6216, 0.672, 0.4757], ["P", 0.4348, 0.1075, 0.8116], ["Al", 0.3927, 0.9482, 0.5706], ["O", 0.3506, 0.4681, 0.7017], ["O", 0.8807, 0.3697, 0.4265], ["O", 0.2042, 0.1718, 0.5959], ["O", 0.8881, 0.7778, 0.7074], ["O", 0.8153, 0.5803, 0.7707], ["Al", 0.8757, 0.2882, 0.6414], ["Al", 0.6713, 0.9866, 0.6729], ["P", 0.9759, 0.0848, 0.6975], ["P", 0.4708, 0.1114, 0.64], ["O", 0.5511, 0.0199, 0.4563], ["O", 0.9476, 0.5428, 0.7131], ["Al", 0.152, 0.1554, 0.9336], ["O", 0.6639, 0.4575, 0.7238], ["O", 0.9607, 0.6, 0.8939], ["P", 0.3229, 0.8393, 0.7348], ["Al", 0.6108, 0.4253, 0.504], ["O", 0.2051, 0.0868, 0.9752], ["Al", 0.1606, 0.5735, 0.4828], ["O", 0.1345, 0.4262, 0.7117], ["O", 0.8918, 0.3985, 0.9773], ["O", 0.3051, 0.0685, 0.8286], ["O", 0.2939, 0.6157, 0.8115], ["O", 0.3646, 0.6115, 0.6292], ["P", 0.0332, 0.4874, 0.6848], ["O", 0.2406, 0.3432, 0.6534], ["Al", 0.2364, 0.3557, 0.8686], ["O", 0.363, 0.6094, 0.5559], ["P", 0.7591, 0.1893, 0.4959], ["O", 0.0975, 0.5793, 0.6595], ["P", 0.9922, 0.5144, 0.5491], ["O", 0.5064, 0.5786, 0.8338], ["O", 0.9834, 0.3875, 0.6599], ["O", 0.0123, 0.0311, 0.4589], ["O", 0.7774, 0.2215, 0.9329], ["Al", 0.5157, 0.1321, 0.7266], ["O", 0.1609, 0.1127, 0.7752], ["O", 0.8325, 0.8069, 0.9042], ["O", 0.2289, 0.2475, 0.9036], ["O", 0.2568, 0.9998, 0.5529], ["O", 0.0989, 0.0242, 0.908], ["O", 0.0028, 0.9532, 0.6833], ["O", 0.8975, 0.216, 0.5051], ["O", 0.3609, 0.8994, 0.9878], ["O", 0.658, 0.0782, 0.8735], ["P", 0.6838, 0.4682, 0.6766], ["Al", 0.9249, 0.3094, 0.5495], ["P", 0.8417, 0.5936, 0.814], ["O", 0.6587, 0.0608, 0.7205], ["O", 0.6159, 0.7991, 0.4912], ["O", 0.6088, 0.3762, 0.882], ["O", 0.5208, 0.9978, 0.8226], ["O", 0.1601, 0.2359, 0.4577], ["Al", 0.6101, 0.4684, 0.8394], ["O", 0.7218, 0.9975, 0.9537], ["O", 0.4658, 0.8541, 0.7401], ["O", 0.0257, 0.2407, 0.952], ["Al", 0.3935, 0.6187, 0.9302], ["O", 0.5795, 0.8612, 0.6786], ["O", 0.5763, 0.399, 0.4553], ["Al", 0.4343, 0.557, 0.6702], ["O", 0.0721, 0.5013, 0.4496], ["O", 0.1894, 0.6973, 0.5946], ["Al", 0.8171, 0.6419, 0.722], ["O", 0.8021, 0.92, 0.6574], ["O", 0.8757, 0.4597, 0.5333], ["O", 0.3626, 0.3755, 0.9964], ["O", 0.3693, 0.8718, 0.4318], ["Al", 0.7704, 0.1186, 0.7532], ["O", 0.8685, 0.8637, 0.4285], ["O", 0.8688, 0.2626, 0.5929], ["O", 0.4766, 0.6751, 0.6998], ["O", 0.12, 0.4604, 0.8705], ["O", 0.271, 0.961, 0.726], ["Al", 0.7598, 0.0854, 0.9135], ["O", 0.4754, 0.2219, 0.8262]]}, "structure_after_r2scan": {"lattice_angstrom": [[11.229, 0.0, 0.0], [0.0, 11.229, 0.0], [0.0, 0.0, 33.943]], "sites_fractional": [["Ge", 0.9728, 0.9727, 0.4136], ["Ge", 0.2447, 0.2795, 0.4178], ["Ge", 0.9868, 0.4702, 0.4084], ["Ge", 0.2648, 0.7562, 0.4187], ["Ge", 0.4747, 0.9735, 0.4156], ["Ge", 0.7697, 0.274, 0.4081], ["Ge", 0.4854, 0.4748, 0.4228], ["Ge", 0.7661, 0.7624, 0.4078], ["Ge", 0.3644, 0.1265, 0.3783], ["Ge", 0.3709, 0.615, 0.374], ["Ge", 0.8703, 0.1169, 0.3701], ["Ge", 0.8766, 0.6189, 0.3702], ["Si", 0.1238, 0.3693, 0.367], ["Si", 0.1262, 0.8703, 0.3745], ["Si", 0.6197, 0.3805, 0.3706], ["Si", 0.6169, 0.8734, 0.3719], ["Si", 0.2467, 0.9999, 0.3341], ["Si", 0.2474, 0.4981, 0.3309], ["Si", 0.7419, 0.9951, 0.3313], ["Si", 0.7464, 0.4987, 0.3308], ["Ge", 0.9977, 0.2434, 0.3298], ["Ge", 0.0041, 0.75, 0.3316], ["Ge", 0.4954, 0.2467, 0.3335], ["Ge", 0.4961, 0.744, 0.3323], ["Ge", 0.1264, 0.1236, 0.2895], ["Ge", 0.3736, 0.3764, 0.2895], ["Ge", 0.1264, 0.6236, 0.2895], ["Ge", 0.3736, 0.8764, 0.2895], ["Ge", 0.6264, 0.1236, 0.2895], ["Ge", 0.8736, 0.3764, 0.2895], ["Ge", 0.6264, 0.6236, 0.2895], ["Ge", 0.8736, 0.8764, 0.2895], ["Ge", 0.0014, 0.9986, 0.2472], ["Ge", 0.2486, 0.2514, 0.2472], ["Ge", 0.0014, 0.4986, 0.2472], ["Ge", 0.2486, 0.7514, 0.2472], ["Ge", 0.5014, 0.9986, 0.2472], ["Ge", 0.7486, 0.2514, 0.2472], ["Ge", 0.5014, 0.4986, 0.2472], ["Ge", 0.7486, 0.7514, 0.2472], ["Ge", 0.3736, 0.1236, 0.2058], ["Ge", 0.3736, 0.6236, 0.2058], ["Ge", 0.8736, 0.1236, 0.2058], ["Ge", 0.8736, 0.6236, 0.2058], ["Si", 0.1264, 0.3764, 0.2058], ["Si", 0.1264, 0.8764, 0.2058], ["Si", 0.6264, 0.3764, 0.2058], ["Si", 0.6264, 0.8764, 0.2058], ["Si", 0.2486, 0.9986, 0.1654], ["Si", 0.2486, 0.4986, 0.1654], ["Si", 0.7486, 0.9986, 0.1654], ["Si", 0.7486, 0.4986, 0.1654], ["Ge", 0.0014, 0.2514, 0.1654], ["Ge", 0.0014, 0.7514, 0.1654], ["Ge", 0.5014, 0.2514, 0.1654], ["Ge", 0.5014, 0.7514, 0.1654], ["Ge", 0.1264, 0.1236, 0.1241], ["Ge", 0.3736, 0.3764, 0.1241], ["Ge", 0.1264, 0.6236, 0.1241], ["Ge", 0.3736, 0.8764, 0.1241], ["Ge", 0.6264, 0.1236, 0.1241], ["Ge", 0.8736, 0.3764, 0.1241], ["Ge", 0.6264, 0.6236, 0.1241], ["Ge", 0.8736, 0.8764, 0.1241], ["Ge", 0.9975, 0.0051, 0.0815], ["Ge", 0.2504, 0.2523, 0.0809], ["Ge", 0.9994, 0.5007, 0.0822], ["Ge", 0.2456, 0.7537, 0.0835], ["Ge", 0.5072, 0.9972, 0.0816], ["Ge", 0.7465, 0.2555, 0.0803], ["Ge", 0.5053, 0.5019, 0.0813], ["Ge", 0.7465, 0.748, 0.0805], ["Ge", 0.3843, 0.1256, 0.0415], ["Ge", 0.3709, 0.6283, 0.0433], ["Ge", 0.8627, 0.1211, 0.0375], ["Ge", 0.8709, 0.6176, 0.0395], ["Si", 0.1322, 0.3881, 0.0403], ["Si", 0.1327, 0.8869, 0.0431], ["Si", 0.6421, 0.395, 0.0375], ["Si", 0.6247, 0.8734, 0.0374], ["Si", 0.2716, 0.9921, 0.0035], ["Si", 0.2785, 0.4874, 0.001], ["Si", 0.77, 0.9659, 0.9967], ["Si", 0.779, 0.4895, 0.9844], ["Ge", 0.9907, 0.2694, 0.0044], ["Ge", 0.9947, 0.7685, 0.0068], ["Ge", 0.4925, 0.28, 0.0025], ["Ge", 0.4653, 0.7739, 0.9994], ["P", 0.3489, 0.4561, 0.5416], ["O", 0.5325, 0.2703, 0.9492], ["O", 0.2621, 0.5545, 0.96], ["O", 0.4704, 0.4737, 0.9288], ["O", 0.9666, 0.5695, 0.5877], ["O", 0.9347, 0.383, 0.888], ["P", 0.0069, 0.4838, 0.8695], ["O", 0.8908, 0.1338, 0.6676], ["O", 0.2772, 0.2393, 0.7221], ["Al", 0.055, 0.6481, 0.6195], ["O", 0.6032, 0.0667, 0.6409], ["O", 0.9588, 0.5, 0.825], ["O", 0.2994, 0.38, 0.5747], ["O", 0.6772, 0.4403, 0.9514], ["O", 0.3635, 0.4343, 0.8496], ["O", 0.438, 0.2105, 0.6216], ["Al", 0.2217, 0.0922, 0.7279], ["P", 0.1412, 0.0501, 0.5702], ["O", 0.9661, 0.764, 0.6378], ["O", 0.9029, 0.0569, 0.736], ["P", 0.3254, 0.662, 0.5965], ["P", 0.0098, 0.0137, 0.8725], ["O", 0.7051, 0.067, 0.8003], ["O", 0.0376, 0.9992, 0.5908], ["O", 0.8811, 0.8773, 0.9951], ["O", 0.99, 0.899, 0.8502], ["O", 0.621, 0.3817, 0.7974], ["O", 0.343, 0.6345, 0.8825], ["O", 0.4974, 0.9619, 0.5438], ["P", 0.6433, 0.331, 0.7577], ["P", 0.2498, 0.3474, 0.6966], ["O", 0.0541, 0.5897, 0.5217], ["O", 0.7395, 0.5621, 0.6781], ["Al", 0.0596, 0.1499, 0.4857], ["P", 0.9057, 0.8295, 0.6707], ["O", 0.5062, 0.6306, 0.4513], ["Al", 0.9194, 0.6853, 0.9295], ["Al", 0.9001, 0.3074, 0.9309], ["O", 0.7174, 0.8783, 0.8369], ["O", 0.5537, 0.4478, 0.661], ["O", 0.3492, 0.3927, 0.4313], ["O", 0.7498, 0.5333, 0.8423], ["O", 0.4191, 0.07, 0.7681], ["O", 0.2157, 0.2556, 0.8185], ["O", 0.8777, 0.7069, 0.821], ["O", 0.4722, 0.4122, 0.5314], ["Al", 0.5833, 0.9568, 0.503], ["O", 0.0374, 0.7265, 0.9599], ["O", 0.0731, 0.0996, 0.8401], ["O", 0.3919, 0.7762, 0.592], ["P", 0.3784, 0.5733, 0.8432], ["O", 0.7404, 0.3333, 0.6677], ["O", 0.6994, 0.2925, 0.5175], ["O", 0.637, 0.5781, 0.5088], ["O", 0.7576, 0.2572, 0.7547], ["O", 0.1132, 0.1176, 0.5312], ["O", 0.4006, 0.99, 0.6219], ["O", 0.8912, 0.0697, 0.8823], ["O", 0.2669, 0.4736, 0.5071], ["O", 0.0931, 0.1146, 0.6992], ["P", 0.5724, 0.3871, 0.928], ["O", 0.4303, 0.094, 0.6852], ["O", 0.6666, 0.7171, 0.7357], ["O", 0.8243, 0.5975, 0.9576], ["O", 0.5396, 0.2597, 0.7411], ["P", 0.1861, 0.1265, 0.8157], ["Al", 0.8529, 0.8162, 0.8563], ["O", 0.2197, 0.6965, 0.4632], ["O", 0.7358, 0.1863, 0.4517], ["Al", 0.2928, 0.2624, 0.6081], ["O", 0.727, 0.6688, 0.4491], ["P", 0.6548, 0.9965, 0.8354], ["P", 0.553, 0.7531, 0.7158], ["O", 0.7109, 0.0634, 0.5116], ["O", 0.4771, 0.7063, 0.9539], ["O", 0.0358, 0.3802, 0.5525], ["P", 0.6146, 0.6712, 0.4765], ["P", 0.4307, 0.0839, 0.8137], ["Al", 0.3843, 0.926, 0.574], ["O", 0.3402, 0.4452, 0.7039], ["O", 0.8788, 0.3688, 0.4281], ["O", 0.2047, 0.1472, 0.596], ["O", 0.8865, 0.7534, 0.7069], ["O", 0.8154, 0.5617, 0.7715], ["Al", 0.8642, 0.2709, 0.6412], ["Al", 0.6633, 0.9633, 0.6738], ["P", 0.9684, 0.0661, 0.6962], ["P", 0.4678, 0.091, 0.6405], ["O", 0.5381, 0.0208, 0.459], ["O", 0.9395, 0.517, 0.7126], ["Al", 0.1542, 0.1487, 0.9315], ["O", 0.6554, 0.4378, 0.7275], ["O", 0.9889, 0.5986, 0.8911], ["P", 0.3163, 0.8188, 0.7419], ["Al", 0.607, 0.4221, 0.5045], ["O", 0.214, 0.0793, 0.9718], ["Al", 0.1584, 0.5683, 0.4832], ["O", 0.125, 0.3979, 0.7107], ["O", 0.8873, 0.3824, 0.9789], ["O", 0.2985, 0.0463, 0.829], ["O", 0.3177, 0.6228, 0.8082], ["O", 0.3631, 0.59, 0.6324], ["P", 0.0262, 0.4642, 0.6842], ["O", 0.2403, 0.3207, 0.6531], ["Al", 0.2476, 0.3413, 0.863], ["O", 0.364, 0.5874, 0.5593], ["P", 0.7546, 0.1816, 0.4963], ["O", 0.0928, 0.5585, 0.6604], ["P", 0.9814, 0.5066, 0.5477], ["O", 0.5175, 0.581, 0.8403], ["O", 0.977, 0.3683, 0.6574], ["O", 0.0083, 0.0337, 0.4583], ["O", 0.7758, 0.228, 0.9274], ["Al", 0.5105, 0.1138, 0.7284], ["O", 0.1572, 0.0862, 0.7745], ["O", 0.8413, 0.7911, 0.9045], ["O", 0.2284, 0.238, 0.8994], ["O", 0.24, 0.9582, 0.5597], ["O", 0.0955, 0.0176, 0.9064], ["O", 0.9939, 0.9334, 0.6831], ["O", 0.8923, 0.2058, 0.5066], ["O", 0.3618, 0.8916, 0.9872], ["O", 0.6553, 0.0632, 0.8737], ["P", 0.6753, 0.4436, 0.6804], ["Al", 0.8859, 0.3137, 0.5481], ["P", 0.8444, 0.5784, 0.8145], ["O", 0.6539, 0.0451, 0.7203], ["O", 0.6024, 0.7975, 0.4922], ["O", 0.6093, 0.3671, 0.8851], ["O", 0.5153, 0.9743, 0.8255], ["O", 0.157, 0.2369, 0.4579], ["Al", 0.6104, 0.4597, 0.8431], ["O", 0.7248, 0.0028, 0.954], ["O", 0.4625, 0.8262, 0.7445], ["O", 0.0276, 0.2309, 0.952], ["Al", 0.3835, 0.6039, 0.9309], ["O", 0.57, 0.8405, 0.6818], ["O", 0.5809, 0.3979, 0.4554], ["Al", 0.4293, 0.5332, 0.6738], ["O", 0.0757, 0.4986, 0.4481], ["O", 0.1915, 0.6795, 0.5973], ["Al", 0.8115, 0.621, 0.7228], ["O", 0.7932, 0.8945, 0.6581], ["O", 0.8562, 0.4687, 0.5331], ["O", 0.3632, 0.371, 0.998], ["O", 0.3661, 0.8692, 0.4315], ["Al", 0.7637, 0.1009, 0.7541], ["O", 0.8653, 0.8657, 0.4288], ["O", 0.8411, 0.2642, 0.5927], ["O", 0.4771, 0.649, 0.7029], ["O", 0.134, 0.4489, 0.8644], ["O", 0.2743, 0.939, 0.7251], ["Al", 0.7576, 0.087, 0.9128], ["O", 0.4703, 0.1976, 0.8291]]}, "definitions": "The barrier for holes is the channel's valence edge less the insulator's, and that for electrons is the insulator's conduction edge less the channel's. By our own rule, the glass's valence edge passes over one filled level for every 20 anions, which in oxides usually puts it 0.2 to 0.7 eV under the highest, and with nitrogen can put it further. Its conduction edge passes over up to as many empty levels that are spread over fewer than ten atoms.", "run_times": ["r²SCAN and HSE06 on the channel's crystal in our DFT code (8 atoms): 227 s on 16 vCPUs (AMD EPYC).", "melt, quench and vibrations of the glass with PET-MAD, 6 runs (114 atoms): 1,860 to 2,666 s each on 4 vCPUs (AMD EPYC, Intel Xeon).", "r²SCAN relaxation of the glass in our DFT code, 6 runs (114 atoms): 264 to 468 s each on 16 vCPUs (AMD EPYC, Intel Xeon).", "levels of the glass in our DFT code, once with HSE06 and twice with dielectric-dependent PBE0, 6 runs (114 atoms): 201 to 422 s each on 16 vCPUs (AMD EPYC).", "melt and quench of the insulator on the channel with PET-MAD, 10 runs (242 atoms): 917 to 1,650 s each on 16 vCPUs (AMD EPYC).", "r²SCAN relaxation of the stack in our DFT code, 10 runs (242 atoms): 209 to 518 s each on 16 vCPUs (AMD EPYC, Intel Xeon)."]}